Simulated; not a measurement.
{"formula": "Co2NiRh", "space_group": "I-4m2", "property": "magnetic moments under pressure", "method": {"name": "r²SCAN, from cells of slightly less and more volume with the shape and atoms relaxed, at 0 K", "program": "dft", "known_error": "In our tests of r²SCAN on three strongly magnetic metals, the net moment's fall with pressure was within 12% of the measured one in two of them, but three times too small in YFe₂, and in 29 crystals whose d ln m/d ln V was 1 or more, another meta-GGA found no magnetic order in half, and typically differed by a factor of two in the rest."}, "notes": ["The remaining notes are on the crystal's structure and ground state.", "r²SCAN puts the magnetic metals Cr, Fe and Co too low in energy beside many of their compounds, so one that has been made can seem unstable, most of all where that element is among its competing phases.", "r²SCAN can give a metal moments that are too large, or that the real one lacks, and can choose the wrong order."], "caution": "The crystal's structure or ground state is in some doubt; see the notes after the results.", "structure": {"cell": {"a": 3.636, "c": 7.081}, "sites": [["Co", "2a", 0, 0, 0], ["Co", "2c", 0, 0.5, 0.25], ["Ni", "2b", 0, 0, 0.5], ["Rh", "2d", 0, 0.5, 0.75]], "relaxed_in": "r²SCAN", "starting_structure": "a calculated one from the Alexandria database"}, "values": {"log_moment_slope_with_log_volume": 0.49, "hydrostatic_bulk_modulus_GPa": 219}, "ground_state": {"method": "r²SCAN", "program": "dft", "energy_above_hull_meV_per_atom": 17, "magnetic_order": "ferromagnetic"}, "notes_on_the_results": {"notes": ["With 2% less and more volume (steps of 0.02 in ln V), and the shape and atoms relaxed, in the same magnetic order, the pressure changes by +4.60 and −4.17 GPa, which is a bulk modulus of 219 GPa. Each 1% of volume changes a by 0.34% and c by 0.33%.", "The integral of the spin density's size, which is 1.61 μB per atom, changes by −1.01% when squeezed and by +0.94% when stretched, so d ln m/d ln V is 0.49. The net moment changes by −0.052 and +0.048 μB per formula unit.", "The remaining notes are on the crystal's structure and ground state.", "The ground state leaves out spin–orbit coupling, which is strong on Rh, and can change or remove the moments, and with them the order and any gap."]}, "run_times": {"this_property": ["r²SCAN relaxation in a fixed cell, 7 runs (4 atoms, 4,500 k-points, spin-polarised, 1 step): 13 to 39 s each on 16 vCPUs, summing to 3.2 min."]}}